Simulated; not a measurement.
{"property": "hyperfine couplings of a paramagnetic defect, as ESR and ENDOR would see them", "host": "rock-salt MgO", "formula": "MgO", "defect": "Ti on a site of Mg next to a vacancy of Mg", "symbol": "Ti_Mg–v_Mg", "charge": 2, "spin_S": "1", "method": "Every coupling is calculated by DFT, and not measured, in the plane-wave PAW program VASP 6.6.1 (a patched build), with the tensors as in Szász, Hornos, Marsman and Gali (Phys. Rev. B 88, 075202). Each is under its method's name: the screened hybrid HSE06; DD-PBE0, an unscreened hybrid with a share of 1/ε∞ = 0.333 of exact exchange (with ε∞ from r²SCAN in our DFT code); the meta-GGA r²SCAN; or the GGA PBEsol. With less exact exchange a trapped carrier tends to spread further. The cell has 160 sites, on r²SCAN's lattice from our DFT code, with the Γ point alone, a cutoff of 405 eV and the PAW files Mg_pv, O and Ti_sv. The starting structure and the spin came from an earlier search over sites, shapes and spins, in r²SCAN and HSE06 in our DFT code. HSE06 relaxed it at that spin, aiming at forces under 0.05 eV/Å. Each method was then made self-consistent at that one structure and spin, from HSE06's orbitals. The contact term includes VASP's perturbative term for the core's polarisation at O and Ti, which VASP finds with a GGA's potential in every method. It leaves out the frozen core's polarisation at Mg. No zero-field splitting is given, since this method can't give one for spins on heavier atoms or on separate anions. The calculation is scalar-relativistic, with no spin–orbit coupling, and so has no g shift and no orbital term. It has no vibrations either. Nuclear spins, moments and abundances are from EasySpin's table, after Stone (IAEA INDC(NDS)-0658 and 0650).", "lab_check": "For nuclei other than transition-metal guests' own, the method passed its check against 73 measured couplings of 45 centres: HSE06's median error in a coupling's size was 7%, with 65 within 30%. DD-PBE0's was 7%, r²SCAN's 10% and PBEsol's 19%. HSE06's median error in 16 measured quadrupole couplings' sizes was 8%, and 58 of 71 centres had the point group of their source's model. Signs weren't checked, and many of the measured values were read from abstracts or from others' tables. Another 8 measured centres have no finished calculation.", "known_error": "In tests in HSE06 on a few centres, the largest coupling of the atom with the most spin changed by up to 7% in a cell twice as large (5 centres, in SiC, AlN, Si₃N₄ and HfO₂), by up to 3% with a higher cutoff and finer grids (9 centres), and by under 1% when relaxed further (10). In the first two of those tests, weaker couplings changed by up to 11% and 6%. All of those were at the Γ point. For five more centres in smaller cells of InGaZnO₄, In₂O₃ and ZnO, three of them at a mean-value point, the higher cutoff and finer grids changed none by over 4%. In narrower gaps the spin reaches further, and the errors are larger: for Se⁺ in Si, in PBEsol, 512 sites on a mesh changed the nearest Si's coupling by about 20%, and a weaker one by over a factor of two. Each PAW file was tested on a few small radicals or free ions, against all-electron X2C in PySCF in the same functional, with the coupling's operator by our own code. Each isotope below has VASP's error in a for the worst test with s-like spin, and for the worst with pure p or d spin, whose a comes from polarisation alone, where there was such a test. Those errors are percentages of the all-electron HSE06 value, and a positive one lies on the side away from zero. With p or d spin, much of r²SCAN's and PBEsol's difference from HSE06 in a is this error in the core's treatment, so b and the atoms' spins compare the functionals more fairly. The field gradients weren't tested in that way. Quadrupole couplings of B, Zn, Ga, Ge and In may be somewhat off. Searching 61 defects again, with three times the random moves, found a lower state at 7 of their 183 stable charges (4%).", "definitions": "Couplings are for H = S·A·I, with the state's whole spin S, and include the sign of the isotope's magnetic moment. The isotropic part a is the contact term. The axial part b is half of the dipolar principal value of largest size, so an axial tensor has a + 2b along its axis and a − b across it. At g = 2, 28.0 MHz splits a line by 1 mT. Vzz is the electric field gradient's principal value of largest size, and η is |Vxx − Vyy|/|Vzz|. In the methods other than HSE06, b and Vzz are from the principal values whose axes lie nearest to HSE06's. An atom's spin is the net spin, in electrons, of all the space that is nearer to it than to any other atom, so a vacancy's is shared among its neighbours. The parts by angular momentum are those within its PAW sphere, which misses much of a diffuse orbital and can take in some of a neighbour's. Places are in Å from the defect's middle. They and the axes are in the Cartesian frame of the primitive cell below. A small v is a vacancy.", "notes": ["DD-PBE0 gathers the spin more tightly, and has a force of 0.2 eV/Å at this structure. In a host that screens so weakly HSE06 can still spread a hole too far."], "structure_in_HSE06": {"in_words": "One Ti lies on a 6-fold site of Mg, with 6 O at 1.88 to 2.10 Å. A 6-fold site of Mg is empty, 2.85 Å from the Ti.", "atoms_as_element_x_y_z_spin": ["Ti 0.00 1.01 -1.01 0.00", "O 0.00 1.19 0.87 0.00", "O 0.00 -0.87 -1.20 0.00", "O 1.98 1.08 -1.08 0.00", "O -1.98 1.08 -1.08 0.00", "O 0.00 -1.01 3.10 0.76", "O 0.00 -3.10 1.01 0.76", "O 0.00 3.10 -1.11 0.00", "O 0.00 1.11 -3.11 0.00", "O 2.20 -1.01 1.01 0.12", "O -2.20 -1.01 1.01 0.12"]}, "spin_on_all_atoms_by_element": {"HSE06": {"Mg": -0.04, "O": 2.04, "Ti": 0.0}, "DD-PBE0": {"Mg": -0.03, "O": 2.03, "Ti": 0.0}, "r²SCAN": {"Mg": -0.04, "O": 2.05, "Ti": 0.0}, "PBEsol": {"Mg": -0.02, "O": 2.03, "Ti": 0.0}}, "isotopes": {"⁴⁷Ti": {"I": "5/2", "γ/2π_MHz/T": -2.404, "Q_barn": 0.302, "natural_abundance_percent": 7.44, "tests_on_radicals": {"with pure d spin": {"all_electron_a_in_HSE06_MHz": 54.8, "VASP's_error_percent": {"HSE06": 21, "r²SCAN": -7}}, "with s-like spin": {"all_electron_a_in_HSE06_MHz": -40.1, "VASP's_error_percent": {"HSE06": -18, "r²SCAN": 28, "PBEsol": -20}}, "VASP's_error_in_b_in_HSE06_percent": 6}}, "¹⁷O": {"I": "5/2", "γ/2π_MHz/T": -5.774, "Q_barn": -0.0256, "natural_abundance_percent": 0.038, "tests_on_radicals": {"with s-like spin": {"all_electron_a_in_HSE06_MHz": -275, "VASP's_error_percent": {"HSE06": 3, "r²SCAN": 15, "PBEsol": 6}}, "with pure p spin": {"all_electron_a_in_HSE06_MHz": -58.8, "VASP's_error_percent": {"HSE06": 5, "r²SCAN": 69, "PBEsol": 19}}, "VASP's_error_in_b_in_HSE06_percent": 2}}, "²⁵Mg": {"I": "5/2", "γ/2π_MHz/T": -2.608, "Q_barn": 0.199, "natural_abundance_percent": 10.0, "tests_on_radicals": {"with s-like spin": {"all_electron_a_in_HSE06_MHz": -177, "VASP's_error_percent": {"HSE06": 0, "r²SCAN": -6, "PBEsol": 0}}, "VASP's_error_in_b_in_HSE06_percent": 1}}}, "about_the_shells": "No symmetry was imposed on the runs. The approximate point group has those of the crystal's operations that keep the nearby atoms within 0.07 Å (0.2 Å in a flexible network, if its bonds match), and the main spins and their couplings within 15%, in HSE06 or on a mesh if one was run. Spins and tensors are averaged over it, since the supercell and its k-point often have less symmetry than the defect. Where they split like nuclei by more than that, the group found is too low. A shell is the nuclei of one element that lie about as far from the defect's middle and whose principal values match within about 5% of the largest, by symmetry or by chance. Its values are their mean, and its place, neighbours and axis are those of one of them. Only the defect's own atoms, those with the most spin and the most strongly coupled are given, and none that lies nearly as close to the defect's image in the next cell. The values are for one frozen structure, whose spin can be gathered on fewer atoms than ESR finds. A real centre that hops or tunnels between like distortions shows their average, and one on another of the host's sites may differ.", "approximate_point_group": "C2v", "shells": [{"nucleus": "⁴⁷Ti", "count": 1, "role": "the defect's own", "place_Å": "0.00 1.01 -1.01", "from_the_nearest_atom_with_the_most_spin_Å": 4.58, "neighbours": "6 O at 1.88 to 2.10 Å", "spin_on_each_atom": {"HSE06": -0.002, "DD-PBE0": -0.001, "r²SCAN": -0.002, "PBEsol": -0.001}, "spin_in_its_sphere_in_HSE06": {"d": -0.002}, "isotropic_a_MHz": {"HSE06": -0.05, "DD-PBE0": -0.04, "r²SCAN": -0.01, "PBEsol": -0.01}, "core's_part_of_a_in_HSE06_MHz": -0.05, "axial_b_MHz": {"HSE06": -0.03, "DD-PBE0": -0.03, "r²SCAN": -0.03, "PBEsol": -0.03}, "principal_values_in_HSE06_MHz": [-0.11, -0.02, -0.02], "quadrupole_coupling_eQVzz/h_MHz": {"HSE06": -13.9, "DD-PBE0": -13.6, "r²SCAN": -14.1, "PBEsol": -14.8}, "η_in_HSE06": 0.42}, {"nucleus": "¹⁷O", "count": 2, "role": "the one with the most spin in HSE06", "place_Å": "0.00 -1.01 3.10", "neighbours": "5 Mg at 2.13 to 2.24 Å", "spin_on_each_atom": {"HSE06": 0.757, "DD-PBE0": 0.832, "r²SCAN": 0.603, "PBEsol": 0.482}, "spin_in_its_sphere_in_HSE06": {"s": 0.011, "p": 0.607}, "isotropic_a_MHz": {"HSE06": -22.7, "DD-PBE0": -25.8, "r²SCAN": -37.6, "PBEsol": -11.3}, "core's_part_of_a_in_HSE06_MHz": 47.5, "axial_b_MHz": {"HSE06": -55.9, "DD-PBE0": -61.0, "r²SCAN": -44.3, "PBEsol": -32.3}, "principal_values_in_HSE06_MHz": [-135, 34.0, 32.6], "axis_of_b_in_HSE06": "0.00 0.05 1.00", "quadrupole_coupling_eQVzz/h_MHz": {"HSE06": -14.1, "DD-PBE0": -15.5, "r²SCAN": -10.7, "PBEsol": -7.44}, "η_in_HSE06": 0.04}, {"nucleus": "¹⁷O", "count": 2, "place_Å": "-2.20 -1.01 1.01", "from_the_nearest_atom_with_the_most_spin_Å": 3.03, "neighbours": "5 Mg at 2.04 to 2.07 Å", "spin_on_each_atom": {"HSE06": 0.121, "DD-PBE0": 0.08, "r²SCAN": 0.169, "PBEsol": 0.165}, "spin_in_its_sphere_in_HSE06": {"s": 0.003, "p": 0.107}, "isotropic_a_MHz": {"HSE06": -7.03, "DD-PBE0": -6.54, "r²SCAN": -11.0, "PBEsol": -4.27}, "core's_part_of_a_in_HSE06_MHz": 8.47, "axial_b_MHz": {"HSE06": -9.19, "DD-PBE0": -6.32, "r²SCAN": -12.0, "PBEsol": -10.5}, "principal_values_in_HSE06_MHz": [-25.4, 3.13, 1.19], "axis_of_b_in_HSE06": "0.94 -0.24 0.24", "quadrupole_coupling_eQVzz/h_MHz": {"HSE06": -1.49, "DD-PBE0": -0.94, "r²SCAN": -2.09, "PBEsol": -1.69}, "η_in_HSE06": 0.35}, {"nucleus": "¹⁷O", "count": 2, "place_Å": "0.00 -5.19 -1.07", "from_the_nearest_atom_with_the_most_spin_Å": 2.94, "neighbours": "6 Mg at 2.08 to 2.14 Å", "spin_on_each_atom": {"HSE06": 0.03, "DD-PBE0": 0.024, "r²SCAN": 0.041, "PBEsol": 0.047}, "spin_in_its_sphere_in_HSE06": {"s": 0.001, "p": 0.026}, "isotropic_a_MHz": {"HSE06": -1.07, "DD-PBE0": -1.24, "r²SCAN": -2.27, "PBEsol": -0.72}, "core's_part_of_a_in_HSE06_MHz": 2.18, "axial_b_MHz": {"HSE06": -2.72, "DD-PBE0": -2.28, "r²SCAN": -3.48, "PBEsol": -3.62}, "principal_values_in_HSE06_MHz": [-6.51, 1.68, 1.64], "axis_of_b_in_HSE06": "0.00 0.72 0.69", "quadrupole_coupling_eQVzz/h_MHz": {"HSE06": -0.78, "DD-PBE0": -0.72, "r²SCAN": -0.88, "PBEsol": -0.85}, "η_in_HSE06": 0.51}, {"nucleus": "¹⁷O", "count": 4, "place_Å": "-2.08 -5.19 1.01", "from_the_nearest_atom_with_the_most_spin_Å": 2.95, "neighbours": "6 Mg at 2.08 to 2.14 Å", "spin_on_each_atom": {"HSE06": 0.028, "DD-PBE0": 0.023, "r²SCAN": 0.035, "PBEsol": 0.04}, "spin_in_its_sphere_in_HSE06": {"s": 0.001, "p": 0.025}, "isotropic_a_MHz": {"HSE06": -1.04, "DD-PBE0": -1.25, "r²SCAN": -1.89, "PBEsol": -0.55}, "core's_part_of_a_in_HSE06_MHz": 2.05, "axial_b_MHz": {"HSE06": -2.56, "DD-PBE0": -2.24, "r²SCAN": -2.96, "PBEsol": -2.91}, "principal_values_in_HSE06_MHz": [-6.16, 1.54, 1.51], "axis_of_b_in_HSE06": "0.68 0.73 0.01", "quadrupole_coupling_eQVzz/h_MHz": {"HSE06": -0.72, "DD-PBE0": -0.69, "r²SCAN": -0.72, "PBEsol": -0.67}, "η_in_HSE06": 0.51}, {"nucleus": "¹⁷O", "count": 2, "place_Å": "0.00 -3.09 5.21", "from_the_nearest_atom_with_the_most_spin_Å": 2.96, "neighbours": "6 Mg at 2.07 to 2.13 Å", "spin_on_each_atom": {"HSE06": 0.023, "DD-PBE0": 0.02, "r²SCAN": 0.029, "PBEsol": 0.033}, "spin_in_its_sphere_in_HSE06": {"p": 0.021}, "isotropic_a_MHz": {"HSE06": -0.62, "DD-PBE0": -0.82, "r²SCAN": -1.32, "PBEsol": -0.26}, "core's_part_of_a_in_HSE06_MHz": 1.69, "axial_b_MHz": {"HSE06": -2.15, "DD-PBE0": -1.92, "r²SCAN": -2.48, "PBEsol": -2.55}, "principal_values_in_HSE06_MHz": [-4.91, 1.57, 1.5], "axis_of_b_in_HSE06": "0.00 -0.69 0.72", "quadrupole_coupling_eQVzz/h_MHz": {"HSE06": -0.6, "DD-PBE0": -0.61, "r²SCAN": -0.56, "PBEsol": -0.52}, "η_in_HSE06": 0.6}, {"nucleus": "²⁵Mg", "count": 2, "place_Å": "0.00 -1.01 5.34", "from_the_nearest_atom_with_the_most_spin_Å": 2.24, "neighbours": "6 O at 2.00 to 2.24 Å", "spin_on_each_atom": {"HSE06": 0.007, "DD-PBE0": 0.009, "r²SCAN": 0.004, "PBEsol": 0.005}, "spin_in_its_sphere_in_HSE06": {"s": -0.002, "p": 0.001, "d": 0.002}, "isotropic_a_MHz": {"HSE06": 2.83, "DD-PBE0": 2.69, "r²SCAN": 2.2, "PBEsol": 1.45}, "axial_b_MHz": {"HSE06": -0.38, "DD-PBE0": -0.44, "r²SCAN": -0.3, "PBEsol": -0.24}, "principal_values_in_HSE06_MHz": [3.21, 3.21, 2.06], "axis_of_b_in_HSE06": "0.00 0.03 1.00", "quadrupole_coupling_eQVzz/h_MHz": {"HSE06": 5.59, "DD-PBE0": 6.51, "r²SCAN": 3.87, "PBEsol": 2.36}, "η_in_HSE06": 0.09}, {"nucleus": "²⁵Mg", "count": 1, "place_Å": "0.00 -3.14 3.14", "from_the_nearest_atom_with_the_most_spin_Å": 2.13, "neighbours": "6 O at 2.06 to 2.13 Å", "spin_on_each_atom": {"HSE06": -0.009, "DD-PBE0": -0.008, "r²SCAN": -0.009, "PBEsol": -0.006}, "spin_in_its_sphere_in_HSE06": {"s": -0.002, "p": -0.002, "d": -0.001}, "isotropic_a_MHz": {"HSE06": 1.77, "DD-PBE0": 1.8, "r²SCAN": 1.69, "PBEsol": 1.73}, "axial_b_MHz": {"HSE06": 0.1, "DD-PBE0": 0.11, "r²SCAN": 0.06, "PBEsol": 0.08}, "principal_values_in_HSE06_MHz": [1.98, 1.7, 1.64], "axis_of_b_in_HSE06": "1.00 0.00 0.00", "quadrupole_coupling_eQVzz/h_MHz": {"HSE06": -2.6, "DD-PBE0": -3.12, "r²SCAN": -1.52, "PBEsol": -0.71}, "η_in_HSE06": 0.46}], "agreement_between_methods": {"about": "Each is against HSE06. The overlap is 1 − Σ|s − s′|/Σ(|s| + |s′|) over all atoms, and is 1 where their spins are the same. The counts and the mean are over the shells above that have a principal value of 5 MHz or more in HSE06, and the mean is of the changes' sizes, in the principal value whose axis lies nearest to that of HSE06's largest.", "DD-PBE0": {"overlap_of_the_atoms'_spins": 0.93, "shells_with_the_same_sign_of_a": "4 of 4", "same_strongest_shell": true, "mean_change_in_the_largest_principal_value_percent": 13}, "r²SCAN": {"overlap_of_the_atoms'_spins": 0.85, "shells_with_the_same_sign_of_a": "4 of 4", "same_strongest_shell": true, "mean_change_in_the_largest_principal_value_percent": 28}, "PBEsol": {"overlap_of_the_atoms'_spins": 0.73, "shells_with_the_same_sign_of_a": "4 of 4", "same_strongest_shell": true, "mean_change_in_the_largest_principal_value_percent": 18}}, "host_crystal": {"space_group": "Fm-3m", "primitive_cell_Å": ["2.1019 -2.1019 0.0000", "-2.1019 0.0000 -2.1019", "2.1019 2.1019 0.0000"], "supercell_matrix": [[1, 4, 5], [-1, -2, 3], [3, -2, -1]], "nearest_image_Å": 12.6}, "run_times": ["a rough start in PBEsol or PBEsol+U, an HSE06 relaxation, and the couplings in HSE06 and then in the three other methods, in VASP (159 atoms): 4,462 s on 16 vCPUs (Intel Xeon)."]}